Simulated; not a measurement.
{"formula": "BaMgO2", "space_group": "Cmcm", "property": "point defect", "of": {"defect": "Al on Mg's site"}, "method": {"name": "r²SCAN supercell at one k-point, searched from several starting structures in PBEsol, corrected for its size, and set against HSE06's band edges", "program": "VASP 6.6.1, with our DFT code for the band edges and the permittivity, and pydefect 0.10.1 for the correction"}, "notes": ["Charges from +1 to −1 were calculated, in a supercell of 48 atoms whose images lie 10.0 Å apart. There, at one mean-value k-point, away from Γ, VASP relaxed ten defect structures with PBEsol, and then, with r²SCAN, the best at each charge that the defect held. A relaxation stops, often at its first step in the second functional, once it is predicted to gain under 4 meV more in the first or 8 meV in the second, and that gain is counted. One that runs out of steps may have up to 50 meV left. The size correction (after Kumagai and Oba) uses a static permittivity of 13 to 21 by axis.", "The remaining notes are on the crystal's structure and ground state.", "The gap in r²SCAN is typically 20 to 30% too narrow, by our tests."], "caution": "Some of these results are doubtful; see the notes after them.", "structure": {"cell": {"a": 3.484, "b": 12.075, "c": 5.985}, "sites": [["Ba", "4c", 0, 0.3717, 0.25], ["Mg", "4c", 0, 0.1039, 0.25], ["O", "4a", 0, 0, 0], ["O", "4c", 0, 0.6887, 0.25]], "relaxed_in": "r²SCAN", "starting_structure": "a calculated one from the Open Quantum Materials Database"}, "values": {"host_band_gap_eV": 4.68, "stable_charges": [1, 0], "transition_levels": [{"charges": "+1/0", "above_valence_band_eV": 4.66, "below_conduction_band_eV": 0.03, "kind": "shallow donor"}], "formation_energy_with_fermi_level_at_valence_band_top_eV": {"+1": -3.56, "0": 1.09}, "formation_energy_with_fermi_level_in_mid_gap_eV": -1.22, "growth_for_these_energies": {"favours_the_defect": "most", "chemical_potentials_from_elements_at_0_K_eV": {"Al": -1.07, "Mg": -0.49}, "in_equilibrium_with": ["the phases into which the crystal would decompose, in its place", "solid BaO from the Materials Project", "solid MgO from the Materials Project", "solid Ba₃AlO₄ from the Materials Project"]}}, "ground_state": {"method": "r²SCAN", "program": "our DFT code", "energy_above_hull_meV_per_atom": 72, "magnetic_order": "none"}, "notes_on_the_results": {"notes": ["Aligned by the mean electrostatic potential, HSE06's valence-band top lies 0.77 eV below r²SCAN's, and its conduction-band bottom 0.25 eV above r²SCAN's, whose gap is 3.66 eV with the supercell's settings. Unless it is said below, a deep level stays put while those edges move, so its depth changes by that edge's shift.", "The level (+1/0) is shallow: no deeper state of its electron was found by a search that began in PBEsol, and a hydrogen-like model with a calculated band mass of 0.53 free-electron masses binds it by roughly 0.03 eV.", "At a charge of +1, it has 4 O at 1.80 Å, where Mg had 4 O at 1.95 to 2.02 Å.", "These energies put the crystal 72 meV per atom above its competing phases of other formulas, so it is taken as level with them, which narrows the chemical potentials' range or fixes them.", "At a charge of −1 the extra electrons spread widely from each of the search's usual starting structures that settled in PBEsol, whose conduction band lies too low. So four distorted starting structures were relaxed again at a k-point where that band lies 0.92 eV higher. None gave a settled structure with those electrons localised in the gap. A DX centre isn't ruled out.", "O₂ is taken as no richer than at 1000 K and 1 bar, and all else is at 0 K. With the Fermi level less than 3.56 eV above the valence-band top its energy is below zero, so it would form until it had pushed the Fermi level back. No growth is in equilibrium with so unstable a crystal. Its own atoms' chemical potentials are on average 0.07 eV higher than those that are used, and one element's may be many times that, which would shift the formation energies, but not the levels.", "Only the nearest neighbours are listed, so longer bonds may be left out. HSE06 often makes so wide a gap too narrow, by a few tenths of an eV or, in the widest, by over 2 eV, so levels may lie further from one edge or both than is given, and one just inside the true gap may be missed. The edges' error also passes into the formation energies of charged states, and of those with a shallow or localised carrier.", "The remaining notes are on the crystal's structure and ground state.", "The crystal's relaxation began in space group Pnma with 16 atoms in the primitive cell, and ended within 0.03 Å of the higher symmetry of space group Cmcm.", "Another structure of this formula, one from the Materials Project in space group P3_121, lies 17 meV per atom below the crystal."], "on_the_method": {"known_error": "Twenty donors' levels were 0.15 eV from measured ones on average, but the seven deeper than 0.1 eV were 0.4 off and the worst 1.4; formation energies were 0.5 eV off for Schottky and Frenkel pairs, nearly all in halides, and a like calculation of neutral oxygen vacancies was 0.8 eV off."}}, "run_times": {"this_property": ["Our DFT code, r²SCAN single point (8 atoms, 80 k-points): 7 s on 4 vCPUs (Intel Xeon).", "Our DFT code, HSE06 single point with band energies (8 atoms, 48 k-points, bands at 1 k-point): 15 s on 16 vCPUs (Intel Xeon).", "Our DFT code, r²SCAN single point with band energies (8 atoms, 162 k-points, bands at 4 k-points): 9 s on 4 vCPUs (Intel Xeon).", "Our DFT code, r²SCAN DFPT Γ-point phonons, permittivity and Born charges with their ground state (8 atoms, 80 k-points, further k-points of its own for the field's response): 12 s on 16 vCPUs (AMD EPYC).", "pydefect, finite-size charge corrections, 9 runs: 1 to 2 s each on 4 vCPUs (AMD EPYC), summing to 10 s.", "Its runs, timed or not, include those on the perfect crystal, and any on an element, but not those behind its hull of competing phases."]}}